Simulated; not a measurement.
{"formula": "Li2LaCeSe4", "space_group": "P2/m", "property": "effective masses", "method": {"name": "r²SCAN+rVV10 without spin–orbit coupling or phonons, as the bare bands' conductivity masses, averaged over each edge's carriers at 300 K", "program": "The DFT code and BoltzTraP2 26.3.1", "known_error": "We have no test on magnets or on bands as narrow as its holes', whose masses depend strongly on the functional, and whose real carriers often hop as small polarons."}, "notes": ["A carrier's mass is the harmonic mean over directions.", "The distance to the next band is the least at one k-point, among the states within 0.1 eV of the edge.", "A density-of-states mass is that of one band with both spins which would hold as many carriers.", "The moments are held in their order, which a real crystal may have lost at 300 K. Another order, even of nearly the same energy, can halve or double a heavy mass.", "Values are capped at 50 mₑ. A heavier mass is only rough, and the interpolation's noise can make it far too light.", "Coordinates of k are in the reciprocal axes of the conventional cell.", "The remaining notes are on the crystal's structure and ground state.", "r²SCAN leaves the 4f electron of trivalent Ce at the Fermi level, which can make an insulator a metal. A partly filled 4f shell has several states in r²SCAN, and a calculation can end in one that is up to 0.1 eV per atom above the lowest.", "Beside the open 4f shell of trivalent Ce, Eu or Yb, the gap in r²SCAN+rVV10 usually opens at the 4f levels, and was 4 to 8 times too narrow in our tests on five oxides.", "r²SCAN+rVV10 can choose the wrong magnetic order, or give one to a crystal that really has none."], "caution": "Some of these results are doubtful; see the notes after them.", "values": {"electron_mass_mₑ": 0.75, "electron_masses_by_direction_mₑ": {"normal to the bc plane": 0.64, "along b": 0.81, "along c": 0.84}, "electron_density_of_states_mass_mₑ": 0.74, "effective_density_of_conduction_states_at_300_K_per_cm3": 1.6e+19, "conduction_bottom_at": "zone-boundary point k = (0.5, 0.5, −0.5)", "distance_to_the_next_conduction_band_of_its_spin_eV": 0.01, "distance_to_the_conduction_bottom_of_the_other_spin_eV": 0.11, "hole_mass_mₑ": "over 50", "hole_masses_by_direction_mₑ": {"along b": 22, "along a": "over 50", "normal to the ab plane": "over 50"}, "hole_density_of_states_mass_mₑ": 16, "effective_density_of_valence_states_at_300_K_per_cm3": 1.6e+21, "valence_top_at": "zone-boundary point k = (0, 0.5, 0.5)", "distance_to_the_next_valence_band_of_its_spin_eV": 1.31, "distance_to_the_valence_top_of_the_other_spin_eV": 1.33}, "structure": {"cell": {"a": 6.904, "b": 4.257, "c": 7.376, "beta": 110.89}, "sites": [["Li", "1a", 0, 0, 0], ["Li", "1f", 0, 0.5, 0.5], ["La", "1e", 0.5, 0.5, 0], ["Ce", "1g", 0.5, 0, 0.5], ["Se", "2m", 0.2385, 0, 0.7435], ["Se", "2n", 0.2393, 0.5, 0.2488]], "relaxed_in": "r²SCAN+rVV10", "starting_structure": "a calculated one from the Alexandria database"}, "ground_state": {"method": "r²SCAN+rVV10", "program": "dft", "energy_above_hull_meV_per_atom": 36, "magnetic_order": "ferromagnetic", "kind_of_order_is_decided_in_this_method": false}, "notes_on_the_results": {"notes": ["The valence band comes within 0.02 eV of its top at the zone-boundary point k = (0.5, 0.5, −0.5) too.", "Holes, whose edge lies at the zone-boundary point k = (0, 0.5, 0.5): 22.1 mₑ along b, 310 along a and 2200 normal to the ab plane, with a harmonic mean of 61. Their band comes within 0.02 eV of that edge at the zone-boundary point k = (0.5, 0.5, −0.5), where the gap counts as direct. Their density-of-states mass, that of one band with both spins which would hold as many carriers as all their valleys do, is 15.8 mₑ. At the edge's own wavevector, the next band of its spin lies 1.79 eV lower. Among the states within 0.1 eV of the edge, that vertical distance falls to about 1.31 eV. The other spin's edge lies about 1.33 eV lower.", "HSE06 puts the valence top at Γ, so the holes' masses may differ from these.", "The gap of these bands, 0.71 eV, is well under HSE06's, 2.36, so their edges may be other states than the real ones, or have other shapes.", "The conduction band may be cerium's 4f, which r²SCAN misplaces.", "The remaining notes are on the crystal's structure and ground state.", "The magnetic order is undecided, since the lowest states are too close to rank with confidence.", "The gap depends on the order: in r²SCAN+rVV10 and on the same k-points, another state, with opposed spins and no net moment, has a gap that is 0.08 eV wider."]}, "run_times": {"this_property": ["r²SCAN+rVV10 single point with band energies, 5 runs (8 atoms, 210 k-points, spin-polarised): from 26 s (bands at 78 k-points) to 83 s (bands at 256 k-points) on 16 vCPUs, summing to 4.3 min.", "BoltzTraP2, band interpolation and Boltzmann transport (8 atoms, 8 bands, 578 irreducible k-points): 7 s on 4 vCPUs (AMD EPYC).", "Together these used 70 vCPU-minutes."]}}